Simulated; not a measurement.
{"formula": "V2Ru3Ir3", "space_group": "Pm", "property": "electric field gradients and quadrupole couplings", "method": {"name": "r²SCAN", "program": "dft", "known_error": "These runs use's own PAW data, which differ from the ground state's."}, "notes": ["The gradients are for atoms at rest. Vzz is the tensor's principal value of largest size. A coupling is the size of eQVzz/h, for the isotope's tabulated quadrupole moment Q (Stone, IAEA, INDC(NDS)-0833, 2021). A site's number counts its element's sites in the structure's order.", "Spin–orbit coupling is left out, which can move the gradients at and beside Ir. In our tests it moved some heavy elements' by next to nothing, and Bi's in Bi₂Se₃ by over half."], "caution": "Some of these results are doubtful; see the notes after them.", "values": {"sites": {"V1": {"Vzz_1e21_V_per_m2": -1.67, "asymmetry": 0.13, "isotope": "51V", "quadrupole_coupling_size_MHz": 2.1, "highest_NQR_line_MHz": 0.449}, "V2": {"Vzz_1e21_V_per_m2": -2.01, "asymmetry": 0.19, "isotope": "51V", "quadrupole_coupling_size_MHz": 2.52, "highest_NQR_line_MHz": 0.539}, "Ru1": {"Vzz_1e21_V_per_m2": -2.56, "asymmetry": 0.84, "isotope": "101Ru", "quadrupole_coupling_size_MHz": 28.5, "highest_NQR_line_MHz": 7.72}, "Ru2": {"Vzz_1e21_V_per_m2": -1.46, "asymmetry": 0.75, "isotope": "101Ru", "quadrupole_coupling_size_MHz": 16.2, "highest_NQR_line_MHz": 4.46}, "Ru3": {"Vzz_1e21_V_per_m2": -1.67, "asymmetry": 0.53, "isotope": "101Ru", "quadrupole_coupling_size_MHz": 18.5, "highest_NQR_line_MHz": 5.3}, "Ir1": {"Vzz_1e21_V_per_m2": -5.92, "asymmetry": 0.63, "Vzz_axis": "along b", "isotope": "191Ir", "quadrupole_coupling_size_MHz": 117, "highest_NQR_line_MHz": 62.2}, "Ir2": {"Vzz_1e21_V_per_m2": 3.84, "asymmetry": 0.94, "Vzz_axis": "at 82° to its shortest bond (to V)", "isotope": "191Ir", "quadrupole_coupling_size_MHz": 75.8, "highest_NQR_line_MHz": 43.1}, "Ir3": {"Vzz_1e21_V_per_m2": -5.33, "asymmetry": 0.16, "Vzz_axis": "along b", "isotope": "191Ir", "quadrupole_coupling_size_MHz": 105, "highest_NQR_line_MHz": 52.8}}}, "structure": {"cell": {"a": 5.411, "b": 4.281, "c": 5.421, "beta": 119.95}, "sites": [["V", "1a", 0, 0, 0], ["V", "1b", 0.3428, 0.5, 0.6733], ["Ru", "1a", 0.5053, 0, 0.9978], ["Ru", "1a", 0.5075, 0, 0.5124], ["Ru", "1b", 0.8366, 0.5, 0.6754], ["Ir", "1a", 0.0069, 0, 0.5066], ["Ir", "1b", 0.3358, 0.5, 0.1678], ["Ir", "1b", 0.8359, 0.5, 0.1646]], "relaxed_in": "r²SCAN", "starting_structure": "a calculated one from the Open Quantum Materials Database"}, "ground_state": {"method": "r²SCAN", "program": "dft", "energy_above_hull_meV_per_atom": 3, "magnetic_order": "none"}, "notes_on_the_results": {"notes": ["By Löwdin's projections in the DFT code, Ir1's d orbitals hold 7.88 electrons, and dxy + dx²−y² − (dxz + dyz)/2 − dz² is +0.01, with z along the axis of Vzz; Ir2's d orbitals hold 7.88 electrons, and dxy + dx²−y² − (dxz + dyz)/2 − dz² is −0.01, with z along the axis of Vzz; Ir3's d orbitals hold 7.86 electrons, and dxy + dx²−y² − (dxz + dyz)/2 − dz² is +0.01, with z along the axis of Vzz. These counts move charge from anions to cations, so they compare only between sites with like neighbours, and to about 0.03 electron. A positive imbalance makes Vzz more positive, but uneven p orbitals, which aren't counted, often outweigh it.", "The gradient at Ir1, Ir2 and Ir3 is less sure than the known error says.", "At V1, V2, Ru1, Ru2 and Ru3, a coarser mesh of k-points may change the gradient by up to a quarter, or by 0.04 × 10²¹ V/m² where it is small.", "Where the asymmetry is near 1, Vzz's sign and axis say little."]}, "run_times": {"this_property": ["r²SCAN single point with electric field gradients (8 atoms, 3,510 k-points): 46 s on 16 vCPUs (Intel Xeon).", "r²SCAN single point with electric field gradients on a coarser k-mesh as a check (8 atoms, 1,728 k-points): 1.8 min on 4 vCPUs (Intel Xeon).", "r²SCAN single point (8 atoms, 900 k-points): 35 s on 16 vCPUs (AMD EPYC).", "Together these used 29 vCPU-minutes."]}}